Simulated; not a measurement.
{"formula": "Ca2CeS4", "space_group": "Pbam", "property": "effective masses", "method": {"name": "r²SCAN without spin–orbit coupling or phonons, as the bare bands' conductivity masses, averaged over each edge's carriers at 300 K", "program": "The DFT code and BoltzTraP2 26.3.1"}, "notes": ["A carrier's mass is the harmonic mean over directions.", "The distance to the next band is the least at one k-point, among the states within 0.1 eV of the edge.", "A density-of-states mass gives the effective density of states at 300 K, and can lie under the conductivity mass where a band isn't parabolic.", "Values are capped at 50 mₑ. A heavier mass is only rough, and the interpolation's noise can make it far too light.", "Coordinates of k are in the reciprocal axes of the conventional cell.", "The remaining notes are on the crystal's structure and ground state.", "r²SCAN leaves the 4f electron of trivalent Ce at the Fermi level, which can make an insulator a metal. A partly filled 4f shell has several states in r²SCAN, and a calculation can end in one that is up to 0.1 eV per atom above the lowest.", "The gap in r²SCAN is typically 20 to 30% too narrow, by our tests."], "caution": "Some of these results are doubtful; see the notes after them.", "values": {"electron_mass_mₑ": "over 50", "electron_masses_by_direction_mₑ": {"along c": 19, "along a": "over 50", "along b": "over 50"}, "electron_density_of_states_mass_mₑ": 31, "effective_density_of_conduction_states_at_300_K_per_cm3": 4.4e+21, "conduction_bottom_at": "zone-boundary point k = (0.5, 0.5, 0)", "distance_to_the_next_conduction_band_eV": 0.0, "hole_mass_mₑ": 1.8, "hole_masses_by_direction_mₑ": {"along b": 1.5, "along a": 1.8, "along c": 2.4}, "hole_density_of_states_mass_mₑ": 3.5, "effective_density_of_valence_states_at_300_K_per_cm3": 1.7e+20, "valence_top_at": "near k = (0.12, 0.24, 0)", "distance_to_the_next_valence_band_eV": 0.0}, "structure": {"cell": {"a": 7.05, "b": 11.879, "c": 4.114}, "sites": [["Ca", "4g", 0.0847, 0.3159, 0], ["Ce", "2b", 0, 0, 0.5], ["S", "4g", 0.2476, 0.043, 0], ["S", "4h", 0.1371, 0.7892, 0.5]], "relaxed_in": "r²SCAN", "starting_structure": "a calculated one from the Alexandria database"}, "ground_state": {"method": "r²SCAN", "program": "dft", "energy_above_hull_meV_per_atom": 66, "magnetic_order": "none"}, "notes_on_the_results": {"notes": ["The conduction band comes within 0.02 eV of its bottom at a point near k = (0.12, 0.24, 0) too.", "Electrons, whose edge lies at the zone-boundary point k = (0.5, 0.5, 0): 19.1 mₑ along c, 320 along a and 530 along b, with a harmonic mean of 52. Their band comes within 0.02 eV of that edge at a point near k = (0.12, 0.24, 0), where the gap counts as direct. Their density-of-states mass, with all bands and valleys, is 31.2 mₑ. Two bands meet at the edge, to within 5 meV.", "HSE06 puts the conduction bottom at zone-boundary point k = (0, 0, 0.5), so the electrons' masses may differ from these.", "The conduction band may be cerium's 4f, which r²SCAN misplaces.", "The remaining notes are on the crystal's structure and ground state.", "Its Ce comes out tetravalent, with no moment, which is doubtful in a compound without N, O, F or Cl: in our tests Ce was trivalent in all 30 such compounds that had a gap and a measured structure, though most of their formulas ask for that. So the real crystal, if it exists, may have moments on Ce, and then a narrower gap or none, whatever the method's usual error."], "on_the_method": {"known_error": "We have no test on bands as narrow as its electrons', whose masses depend strongly on the functional, and whose real carriers often hop as small polarons."}}, "run_times": {"this_property": ["r²SCAN single point with band energies, 2 runs (14 atoms, 24 k-points): 23 s (bands at 2 k-points) and 43 s (bands at 36 k-points) on 4 vCPUs (Intel Xeon).", "r²SCAN single point with band energies, 5 runs (14 atoms, 24 k-points): from 18 s (bands at 212 k-points) to 30 s (bands at 320 k-points) on 16 vCPUs, summing to 1.8 min.", "BoltzTraP2, band interpolation and Boltzmann transport (14 atoms, 19 bands, 668 irreducible k-points): 20 s on 4 vCPUs (AMD EPYC).", "Together these used 35 vCPU-minutes."]}}